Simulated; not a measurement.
{"formula": "Bi2MnTe4", "space_group": "R-3m", "property": "the optical frequencies, with the atoms that move in each", "method": {"name": "lattice dynamics at Γ, starting from the crystal as relaxed in rev-vdW-DF2", "program": "VASP 6.6.1", "run_in": "rev-vdW-DF2", "as_run": ["VASP calculated the vibrations at Γ from displacements in rev-vdW-DF2, for the relaxed crystal, in its magnetic order and averaged over that order's domains."], "in_general": "The harmonic frequencies at the zone centre of the primitive cell are calculated in the ground state's own method and magnetic order, for a metal or an insulator. They leave out the longitudinal shift, anharmonicity and the rest of the zone, so they can't show that a crystal is stable. Against 15 or more crystals' measurements, r²SCAN's and HSE06's highest frequency was typically 2 or 3% off, more if soft. Our DFT code gives the force constants, or VASP the forces on displaced atoms, from which our own scripts take them. The scripts impose the crystal's symmetry and the acoustic sum rule, and find the modes."}, "notes": ["VASP calculated the vibrations at Γ from displacements in rev-vdW-DF2, for the relaxed crystal, in its magnetic order and averaged over that order's domains."], "values": {"lowest_optical_vibration_at_Γ_in_cm⁻¹": 30, "highest_vibration_at_Γ_without_the_longitudinal_shift_in_cm⁻¹": 146}, "structure": {"cell": {"a": 4.321, "c": 41.017}, "sites": [["Bi", "6c", 0, 0, 0.4224], ["Mn", "3a", 0, 0, 0], ["Te", "6c", 0, 0, 0.1321], ["Te", "6c", 0, 0, 0.2968]], "relaxed_in": "rev-vdW-DF2", "starting_structure": "a measured one from the Crystallography Open Database"}, "notes_on_the_results": {"notes": ["Optical vibrations at Γ in cm⁻¹, each with the element that has the largest share of its kinetic energy: 30 (×2, 68% Bi), 48 (54% Bi), 54 (×2, 57% Te), 73 (×2, 88% Te), 81 (81% Te), 92 (×2, 61% Te), 106 (×2, 80% Te), 112 (100% Te), 123 (×2, 65% Mn), 127 (62% Mn), 146 (55% Te), 146 (38% Te). In a polar crystal these are the transverse frequencies.", "Each element's frequency in cm⁻¹, if one of its atoms moved in every primitive cell, all in step, with the other atoms held, as a root mean square over sites and directions: Bi 75, Mn 115 and Te 88. The root mean square of all the frequencies at Γ, with the three acoustic ones as zero, is 89 cm⁻¹."]}, "run_times": {"this_calculation": ["VASP, rev-vdW-DF2 forces in one displaced cell for Γ phonons, 16 runs (14 atoms, 100 k-points, spin-polarised): 6.9 to 16 min each on 16 vCPUs, summing to 3.2 h."]}}